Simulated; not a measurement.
{"formula": "PbCrReO6", "space_group": "P312", "property": "magnetic ordering temperature, exchange couplings and magnons", "method": {"name": "r²SCAN+U (U = 1 eV on Cr) fit to collinear orders' energies, with a classical Monte Carlo", "program": "The DFT code and UppASD 6.0.2", "known_error": "On oxides and fluorides with a U it was mostly too low, and came within a quarter of the measured ordering temperature for 7 of 9 in our first test but only 1 of 11 in a second, where it gave 0.1 to 2 times the measured one, and it was far too high for a ferromagnetic iodide."}, "notes": ["These values belong to the calculated collinear order, which may well not be the real one, and another order would have others.", "The couplings are from the energies of collinear orders, with the relaxed crystal held. 16 runs were made, in cells of up to 36 atoms. The k-meshes have 18 to 48 points.", "The model leaves out anisotropy, which can hold a collinear order against a small gain.", "The Curie–Weiss temperature is much rougher than an ordering temperature, and can have the wrong sign where couplings compete.", "A coupling's neighbours are the number of such pairs that an atom of its first site has, on average.", "With the same couplings, quantum spins S would have mean-field and Curie–Weiss temperatures (S + 1)/S times as large as these classical ones.", "With a U the couplings and magnons may still be too strong. Classical spins order too low, which can hide that in the temperature.", "The values leave out spin–orbit coupling.", "The remaining notes are on the crystal's structure and ground state.", "In our tests on oxides, the gap in r²SCAN with a U missed measured ones by 0.5 eV on average, and was about as often too wide as too narrow.", "With spin–orbit coupling a gap in r²SCAN+U is usually too narrow, so it needn't be nearer the real one than the gap without.", "r²SCAN+U can choose the wrong magnetic order, or give one to a crystal that really has none."], "caution": "Some of these results are doubtful; see the notes after them.", "structure": {"cell": {"a": 5.157, "c": 5.251}, "sites": [["Pb", "1a", 0, 0, 0], ["Cr", "1d", "1/3", "2/3", 0.5], ["Re", "1f", "2/3", "1/3", 0.5], ["O", "6l", 0.39, 0.0129, 0.7018]], "relaxed_in": "r²SCAN+U (U = 1 eV on Cr)", "starting_structure": "a calculated one from the Alexandria database"}, "values": {"neel_temperature_K": null, "mean_field_temperature_K": null, "curie_weiss_temperature_K": -6.0, "model_keeps_the_order": false, "magnon_bandwidth_meV": null, "mean_spins_with_what_they_induce_μB": {"Cr": 3.0}, "chief_couplings": [{"pair": "Cr–Cr", "distance_Å": 5.16, "neighbours": 6, "spins": "67% opposed", "J_meV": -0.29}, {"pair": "Cr–Cr", "distance_Å": 7.36, "neighbours": 6, "spins": "17% opposed", "J_meV": 0.03}]}, "ground_state": {"method": "r²SCAN+U", "program": "dft", "energy_above_hull_meV_per_atom": 44, "magnetic_order": "antiferromagnetic"}, "notes_on_the_results": {"notes": ["They are fitted to E = −Σ J e·e over pairs of unit vectors, so a positive J favours parallel spins. There are 5 couplings, out to 8.9 Å, which take in those of longer bonds. Of the couplings, 3 are too small to tell from none, and taken as none. The fit misses the energies by 0.04 meV per spin, where those energies span 1.3 meV per spin. So large a misfit could hide weak couplings that matter, so the results are rough.", "All of one atom's couplings add up to: Cr +0.72 meV. In such a sum each counts as positive where it favours this order. In the model, parallel spins lie 1.1 meV per spin above this order, with the structure held.", "Cooled in UppASD, the model ends in a spiral or canted state, 0.18 meV per spin below this order. That gain is 33.3% of the cooled state's energy. In that state the Cr–Cr pairs at 5.16 Å that are parallel in this order have a mean cosine of −0.50, and the Cr–Cr pairs at 5.16 Å that are opposed in this order have a mean cosine of −0.50.", "In a classical Monte Carlo (UppASD) the cooled state orders at 2.3 K, against 4.2 K in mean field. Since that state isn't the collinear order that was calculated, neither of its temperatures is given as a value.", "The remaining notes are on the crystal's structure and ground state.", "The ground state's band edges weren't searched for again with spin–orbit coupling, so its gap with that may be too wide."]}, "run_times": {"this_property": ["r²SCAN+U single point, 10 runs (36 atoms, spin-polarised): from 8 s to 40 s (both of those: 18 k-points) on 16 vCPUs, summing to 4.2 min.", "r²SCAN+U single point, 6 runs (18 atoms, spin-polarised): from 22 s (48 k-points) to 54 s (36 k-points) on 4 vCPUs (Intel Xeon), summing to 3.5 min.", "UppASD, classical Heisenberg Monte Carlo temperature scan with the model's ground state (4 spins and 24 couplings per cell, supercells of some thousands of spins): 39 s on 16 vCPUs (AMD EPYC).", "Together these used 92 vCPU-minutes."]}}